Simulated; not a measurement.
{"formula": "Mn3B7O13Br", "space_group": "F-43c", "property": "band gap and magnetic moments under pressure", "method": {"name": "r²SCAN+U (U = 1.7 eV on Mn), from cells of slightly less and more volume with the shape and atoms relaxed, at 0 K", "program": "dft", "known_error": "In our tests of r²SCAN on nine mostly stiff crystals without moments, the gap's dE/d ln V was on average 1.0 eV from the measured one and its dE/dP 7 meV per GPa, though a soft crystal's error per GPa can be many times that, and those tests say nothing of a magnet's slopes."}, "notes": ["The remaining notes are on the crystal's structure and ground state.", "A real form can lie above another if it is made at high pressure or temperature. DFT can also misrank two forms, as r²SCAN puts rutile above anatase, and hcp Co above bcc.", "In our tests on oxides of divalent Mn or Ni, the gap in r²SCAN with a U was mostly too narrow, by up to 1.8 eV.", "r²SCAN+U can choose the wrong magnetic order, or give one to a crystal that really has none."], "caution": "Some of these results are doubtful; see the notes after them.", "structure": {"cell": {"a": 12.272}, "sites": [["Mn", "24c", 0, 0.25, 0.25], ["B", "24d", 0.25, 0, 0], ["B", "32e", 0.0796, 0.0796, 0.0796], ["O", "8a", 0, 0, 0], ["O", "96h", 0.0219, 0.0943, 0.1799], ["Br", "8b", 0.25, 0.25, 0.25]], "relaxed_in": "r²SCAN+U (U = 1.7 eV on Mn)", "starting_structure": "a calculated one from the Materials Project"}, "values": {"gap_slope_with_pressure_meV_per_GPa": null, "gap_slope_with_log_volume_eV": null, "least_direct_gap_slope_with_log_volume_eV": null, "log_moment_slope_with_log_volume": null, "hydrostatic_bulk_modulus_GPa": null}, "ground_state": {"method": "r²SCAN+U", "program": "dft", "energy_above_hull_meV_per_atom": 8, "band_gap_eV": 4.41, "magnetic_order": "antiferromagnetic"}, "notes_on_the_results": {"notes": ["Under pressure the structure rearranges, with atoms moving by up to 0.44 Å, so the numbers that follow may be far off, and don't count as results. With 2% less and more volume (steps of 0.02 in ln V), and the shape and atoms relaxed, in the same magnetic order, the pressure changes by +3.29 and −1.54 GPa, which is a bulk modulus of 121 GPa. The r²SCAN+U gap changes by 0 meV when squeezed and by +156 meV when stretched. Those make no single slope. The squeezed side alone gives a dE/d ln V of 0.01 eV and the stretched side 7.81, and neither counts as a result. The least direct gap changes by +9 meV when squeezed and by +129 meV when stretched. Those make no single slope. The squeezed side alone gives a dE/d ln V of −0.45 eV and the stretched side 6.44, and neither counts as a result. The integral of the spin density's size, which is 0.62 μB per atom, changes by −0.02% when squeezed and by +0.18% when stretched, so d ln m/d ln V is 0.05.", "A small strain leads to a lower energy, so the structure may be unstable, and these results are for it with its symmetry kept.", "The remaining notes are on the crystal's structure and ground state.", "The crystal lies 8 meV per atom above another structure of this formula, one from the Materials Project in space group Pca2_1."]}, "run_times": {"this_property": ["r²SCAN+U relaxation in a fixed cell, 7 runs (48 atoms, 5×5×5 k-mesh, spin-polarised): from 84 s (2 steps) to 6.2 min (10 steps) on 16 vCPUs (AMD EPYC), summing to 29 min.", "r²SCAN+U single point with band energies, 3 runs (48 atoms, 5×5×5 k-mesh, bands at 31 k-points, spin-polarised): 77 to 84 s each on 16 vCPUs (AMD EPYC), summing to 4.0 min.", "Together these used 8.7 vCPU-hours."]}}